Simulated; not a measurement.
{"formula": "Ca4Ru2O9", "space_group": "P2_1/c", "property": "surface energy and band edges", "of": {"face": "(0 0 1)", "termination": "O, with O at 0.43 Å and O at 0.76 Å beneath it as cut"}, "method": {"name": "r²SCAN on a slab, with HSE06 for the band edges that are marked so", "program": "dft", "known_error": "Magnets with a gap are untested, and on ten faces of other crystals ionisation energies were on average 0.8 eV too low in r²SCAN and 0.4 eV off in HSE06, and up to 1.7 and 1.1 too low."}, "notes": ["The slab was started in the crystal's magnetic order, and no other was tried at the face.", "The band edges are the crystal's own, and leave out the face's states in the gap.", "The moments are sizes, for each element's outermost atoms, however deep those lie. Each is within a sphere whose radius is about 0.4 of its atom's shortest bond, so a change in that bond at the face changes the value by that alone.", "The cut isn't flat, but goes round some atoms.", "The cut breaks 18.2 Ca–O (2.26 to 2.80 Å) and 7.8 Ru–O (1.88 to 2.06 Å) bonds per nm², for the two new faces together.", "The slab's atoms weren't shaken in DFT, so any distortion that orders the orbitals at the face may have been missed. In our tests with a U on six faces whose ions have a choice of orbitals, shaking lowered two surface energies, by 12 and 23%.", "The slab is bare and stoichiometric. A learned potential (PET-OMat) chose its cut and starting positions, from which r²SCAN relaxed it, with its middle held. A reconstruction may have been missed.", "The remaining notes are on the crystal's structure and ground state.", "r²SCAN can choose the wrong magnetic order, or give one to a crystal that really has none."], "caution": "Some of these results are doubtful; see the notes after them.", "structure": {"cell": {"a": 13.525, "b": 5.683, "c": 9.541, "beta": 90.92}, "sites": [["Ca", "2a", 0, 0, 0], ["Ca", "2b", 0.5, 0, 0], ["Ca", "4e", 0.0799, 0.0596, 0.332], ["Ca", "4e", 0.2553, 0.5631, 0.512], ["Ca", "4e", 0.4085, 0.059, 0.6641], ["Ru", "4e", 0.1689, 0.5033, 0.1734], ["Ru", "4e", 0.3299, 0.0064, 0.3395], ["O", "4e", 0.0588, 0.1767, 0.6091], ["O", "4e", 0.0938, 0.717, 0.6499], ["O", "4e", 0.1291, 0.0395, 0.8594], ["O", "4e", 0.2151, 0.535, 0.9709], ["O", "4e", 0.2503, 0.2043, 0.2009], ["O", "4e", 0.2847, 0.7062, 0.2363], ["O", "4e", 0.3679, 0.2175, 0.9349], ["O", "4e", 0.4049, 0.6815, 0.966], ["O", "4e", 0.4403, 0.0367, 0.2191]], "relaxed_in": "r²SCAN", "starting_structure": "a guess, made by putting other elements into another crystal's structure, and relaxing or resizing it with learned potentials", "slab": {"atoms": 180, "thickness_A": 28.6, "surface_cell": {"a": 5.68, "b": 13.52, "gamma": 90.0}}}, "values": {"surface_energy_J_per_m2": 1.58, "ionisation_energy_eV": 5.5, "electron_affinity_eV": 4.21, "ionisation_energy_hse06_eV": 6.35, "electron_affinity_hse06_eV": 3.79, "gap_at_face_eV": 0.36, "filled_surface_states_above_valence_top_eV": 0.93, "tensile_surface_stress_averaged_over_directions_N_per_m": 0.7, "outer_atoms_move_out_from_slab_middle_A": {"O": 0.24}, "moment_within_spheres_of_topmost_atoms_μB": {"Ru": 0.88}, "their_moment_within_spheres_in_the_crystal_μB": {"Ru": 1.45}}, "ground_state": {"method": "r²SCAN", "program": "dft", "energy_above_hull_meV_per_atom": 0, "magnetic_order": "antiferromagnetic"}, "notes_on_the_results": {"notes": ["Relaxing moves O atoms by up to 2.2 Å, so the values are of a face that has rearranged, and may no longer end as it was cut.", "The remaining notes are on the crystal's structure and ground state.", "Without a U, the gap in r²SCAN of a compound with moments on an open d shell can be several times too narrow.", "The ground state leaves out spin–orbit coupling, which is strong on Ru, and can change or remove the moments, and with them the order and any gap."]}, "run_times": {"this_property": ["The learned potential PET-OMat, first guess at the structure, which DFT may not use (60 atoms): 15 s on 4 vCPUs (AMD EPYC).", "The learned potential PET-OMat, screening and relaxations of candidate slabs, 7 runs: from 10 s (at most 96 atoms) to 32 min (at most 200 atoms, 12 faces) on 16 vCPUs (AMD EPYC), summing to 47 min.", "r²SCAN single point, 25 runs (spin-polarised): from 36 s (60 atoms, 6 k-points, cell with vacuum) to 18 min (180 atoms, 15 k-points, cell with vacuum) on 16 vCPUs (AMD EPYC), summing to 2.0 h.", "r²SCAN single point, 2 runs (180 atoms, 40 k-points, spin-polarised, cell with vacuum): 12 to 30 min each on 32 vCPUs.", "r²SCAN relaxation in a fixed cell, 10 runs (spin-polarised, cell with vacuum): from 47 s (60 atoms, 6 k-points, 5 steps) to 14 min (180 atoms, 8 k-points, 6 steps) on 16 vCPUs, summing to 64 min.", "r²SCAN single point with band energies, 6 runs (spin-polarised): from 32 s (60 atoms, 12 k-points, bands at 1 k-point) to 31 min (180 atoms, 15 k-points, bands at 22 k-points, cell with vacuum) on 16 vCPUs (AMD EPYC), summing to 1.7 h.", "HSE06 single point with band energies (60 atoms, 8 k-points, bands at 2 k-points, spin-polarised): 1.8 min on 32 vCPUs (AMD EPYC).", "HSE06 single point, 5 runs (spin-polarised, cell with vacuum): from 3.9 min (60 atoms, 6 k-points) to 17 min (120 atoms, 6 k-points) on 16 vCPUs (AMD EPYC), summing to 42 min.", "Together these used 123 vCPU-hours.", "These runs were for 6 cuts of its faces together."]}}